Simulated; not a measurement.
{"reaction": "GeMe3Et → GeMe3 + Et", "what": "Loss of Et from ethyltrimethylgermane as a radical, in the gas", "ligands": {"Me": "methyl", "Et": "ethyl"}, "about": "Each species is calculated as one uncharged molecule in vacuum, in its lowest form found, whatever its form in a real solid, liquid or vapour. Molecules are chosen to fill series, and some have never been made.", "series": ["Loss of Et from MMe3Et as a radical, in the gas", "Loss of X from GeMe3X as a radical, in the gas", "Loss of Et from GeEtZ3 as a radical, in the gas"], "method": {"program": "The DFT code, in Gaussian basis sets, with all electrons and scalar relativity (X2C).", "structures": "Shapes, conformers and spins were searched with the learned potential OrbMol-v2. The lowest few of each spin were then relaxed in PBE0-D3(BJ), which also gave the harmonic vibrations. That used x2c-TZVPPall on C and H, and the energies' basis on other atoms.", "energies": "Single points on those structures, each with a search for lower electronic states, in x2c-TZVPPall (quadruple zeta from K on) with added diffuse functions, and with no counterpoise correction. Open shells are unrestricted, and so is a singlet where that lowers it. Each species has the spin that is lowest in ωB97M-V, which is the main method. ωB97M(2) is a double hybrid.", "CCSD(T)": "On restricted Hartree–Fock orbitals, in x2c-TZVPPall, plus MP2's change on going to x2c-QZVPPall with added diffuse functions. Hf to Hg instead have cc-pwCVTZ-PP and cc-pwCVQZ-PP, with core potentials. The valence is correlated, with any shells just under it, and the rest is frozen. It isn't extrapolated to a complete basis.", "thermal_terms": "An ideal gas at 1 bar, of rigid rotors with PBE0-D3(BJ)'s unscaled harmonic vibrations. The entropy of modes under about 100 cm⁻¹ is damped by Grimme's formula. Only one conformer counts, so entropies and free energies of floppy molecules are rough. All the methods share these terms, and the spin–orbit shift.", "charges_and_bond_orders": "Intrinsic charges and spin populations come from the DFT code's own form of intrinsic atomic orbitals, and bond orders are Wiberg–Mayer indices in similar orbitals.", "spin_orbit_coupling": "Only degenerate radicals' first-order lowering is counted, from their PBE0 orbitals, or for a free atom from the DFT code's built-in PBE atom."}, "check_against_measurements": "On 36 measured main-group bond enthalpies (nearly all to H, halogens or alkyls, and none of them to Ga or In), ωB97M-V is off by a mean of 10 kJ/mol (3.1%), and passes the marks that were set beforehand. Its changes between like molecules are 18% off, and 40 of the 40 clear ones have the right sign. The other methods' mean errors are PBE0-D3(BJ) 4.7% on 39, r²SCAN-D4 5.4% on 39, ωB97M(2) 3.3%, CCSD(T) 3.3% on 38. Cases that the two ωB97M functionals were probably fitted to don't count for those.", "check_of_the_search": "Of 139 random reactions that were searched again, with 2.5 times the effort and other random starts, 0 of 263 species and 2 of 32 saddles came out over 4 kJ/mol lower. The largest fall in a barrier was 41 kJ/mol (13%). The reaction enthalpies moved by a mean of 0.1 kJ/mol (0.04%). That leaves out 1 whose repeat hadn't ended.", "products_less_reactants": {"enthalpy_at_298_K_kJ_per_mol": {"ωB97M-V": 319.6, "PBE0-D3(BJ)": 308.8, "r²SCAN-D4": 291.6, "ωB97M(2)": 328.2, "CCSD(T)": 326.3}, "agreement": "The 5 values agree on its sign. They span 37 kJ/mol, or 11% of ωB97M-V's.", "its_parts_kJ_per_mol": {"ωB97M-V electronic energy": 334.3, "spin–orbit shift": 0.0, "PBE0-D3(BJ) zero-point energy": -18.6, "heating to 298 K": 3.9}, "PBE0-D3(BJ)_entropy_at_298_K_J_per_mol_K": 186, "ωB97M-V_Gibbs_energy_at_1_bar_kJ_per_mol": {"298 K": 264, "500 K": 226, "700 K": 188}, "D3(BJ)_dispersion's_part_of_PBE0's_value_kJ_per_mol": 12.1}, "the_broken_bond_in_PBE0-D3(BJ)": {"ligand": "Et", "distances_Å": {"Ge–C": 1.96}, "bond_order": 0.89, "relaxed_force_constant_N_per_m": 249, "ligand's_intrinsic_charge_e": -0.24, "ligand's_Bader_charge_e": -0.39, "electronic_energy_to_part_the_unrelaxed_fragments_kJ_per_mol": 358, "their_relaxation_afterwards_kJ_per_mol": {"the rest": 0, "the ligand": -34}}, "ceilings_on_the_rate": {"method": "A rough ceiling, as no path was searched: the equilibrium constant, times the rate at which the two products would rejoin if every collision of hard spheres 5 Å across did so, and at most kT/h. A barrier to rejoining, a change of spin or the need to line up makes the real rate lower, perhaps by powers of ten. It's the forward rate alone, in the high-pressure limit, so a small molecule at a reactor's pressure can be far slower, and a surface far faster. The rates aren't checked against measurements, and an error of 10 kJ/mol changes one 8-fold at 300 °C. The methods share their entropies, whose error can be tenfold too, and isn't in the spread.", "200 °C": {"log10_of_the_rate_per_s": {"ωB97M-V": -15.6, "PBE0-D3(BJ)": -14.4, "r²SCAN-D4": -12.5, "ωB97M(2)": -16.5, "CCSD(T)": -16.3}, "spread_across_methods_in_powers_of_ten": 4.0, "in_ωB97M-V": {"set_by": "the products' parting", "ΔH_kJ_per_mol": 319, "log10_of_the_prefactor_of_exp(−ΔH/RT)_per_s": 19.7}}, "300 °C": {"log10_of_the_rate_per_s": {"ωB97M-V": -9.4, "PBE0-D3(BJ)": -8.5, "r²SCAN-D4": -6.9, "ωB97M(2)": -10.2, "CCSD(T)": -10.1}, "spread_across_methods_in_powers_of_ten": 3.3, "in_ωB97M-V": {"set_by": "the products' parting", "ΔH_kJ_per_mol": 319, "log10_of_the_prefactor_of_exp(−ΔH/RT)_per_s": 19.6}}, "400 °C": {"log10_of_the_rate_per_s": {"ωB97M-V": -5.1, "PBE0-D3(BJ)": -4.3, "r²SCAN-D4": -3.0, "ωB97M(2)": -5.8, "CCSD(T)": -5.7}, "spread_across_methods_in_powers_of_ten": 2.8, "in_ωB97M-V": {"set_by": "the products' parting", "ΔH_kJ_per_mol": 318, "log10_of_the_prefactor_of_exp(−ΔH/RT)_per_s": 19.5}}}, "species": [{"species": "GeMe3Et", "name": "ethyltrimethylgermane", "formula": "C5H14Ge", "spin": "singlet", "starts_relaxed": {"by the learned potential": 24, "by DFT, until clearly higher": 2}, "in_PBE0-D3(BJ)": {"bonds_to_the_centre": [{"ligand": "Me", "count": 3, "distances_Å": {"Ge–C": 1.953}, "bond_order": 0.91, "relaxed_force_constant_N_per_m": 254, "ligand's_intrinsic_charge_e": -0.26}, {"ligand": "Et", "count": 1, "distances_Å": {"Ge–C": 1.96}, "bond_order": 0.89, "relaxed_force_constant_N_per_m": 249, "ligand's_intrinsic_charge_e": -0.24}], "angles_degrees": {"C–Ge–C": [109, 110]}, "centre's_charge_e": {"intrinsic": 1.01, "Bader": 1.6}, "dipole_moment_D": 0.1, "highest_filled_level_eV": -7.57, "orbital_gap_eV": 7.31, "zero_point_energy_kJ_per_mol": 459.5, "entropy_at_298_K_J_per_mol_K": 424, "strongest_harmonic_infrared_bands_[cm⁻¹,km/mol]": [[605, 56], [837, 134], [3037, 41], [3051, 46], [3143, 67]], "atoms_Å": "Ge 0.000 0.000 0.000; C 1.136 0.254 -1.569; H 0.585 0.037 -2.485; H 1.999 -0.412 -1.523; H 1.498 1.282 -1.619; C 1.036 0.348 1.618; H 1.410 1.373 1.621; H 0.419 0.205 2.506; H 1.890 -0.329 1.681; C -0.656 -1.840 0.030; H -1.304 -2.001 0.893; H 0.179 -2.540 0.093; H -1.223 -2.065 -0.874; C -2.382 1.064 -1.323; C -1.519 1.236 -0.081; H -1.806 1.229 -2.237; H -2.802 0.057 -1.382; H -3.220 1.766 -1.338; H -2.115 1.091 0.824; H -1.121 2.254 -0.028"}}, {"species": "GeMe3", "name": "trimethylgermanium", "formula": "C3H9Ge", "spin": "doublet", "⟨S²⟩_in_ωB97M-V": 0.751, "starts_relaxed": {"by the learned potential": 16, "by DFT, until clearly higher": 1}, "in_PBE0-D3(BJ)": {"bonds_to_the_centre": [{"ligand": "Me", "count": 3, "distances_Å": {"Ge–C": 1.962}, "bond_order": 0.94, "relaxed_force_constant_N_per_m": 238, "ligand's_intrinsic_charge_e": -0.24}], "angles_degrees": {"C–Ge–C": [110]}, "centre's_charge_e": {"intrinsic": 0.71, "Bader": 1.12}, "centre's_intrinsic_spin_population": 0.85, "dipole_moment_D": 0.63, "highest_filled_level_eV": -5.24, "orbital_gap_eV": 3.33, "zero_point_energy_kJ_per_mol": 285.1, "entropy_at_298_K_J_per_mol_K": 354, "strongest_harmonic_infrared_bands_[cm⁻¹,km/mol]": [[592, 64], [840, 120], [3043, 33], [3132, 24], [3158, 20]], "atoms_Å": "Ge 0.000 0.000 0.000; C 1.305 0.403 -1.408; H 0.815 0.469 -2.379; H 1.784 1.363 -1.193; H 2.074 -0.368 -1.454; C -1.364 1.409 0.058; H -0.885 2.368 0.274; H -2.096 1.201 0.838; H -1.881 1.484 -0.898; C 0.912 -0.106 1.733; H 1.391 0.853 1.950; H 1.676 -0.882 1.718; H 0.201 -0.328 2.529"}}, {"species": "Et", "name": "ethyl radical", "formula": "C2H5", "smiles": "[CH2]C", "spin": "doublet", "⟨S²⟩_in_ωB97M-V": 0.753}], "run_times": ["search over shapes, conformers and spins, with the learned potential OrbMol-v2, 3 runs (7 to 20 atoms): 14 to 94 s each on 4 vCPUs (AMD EPYC, Intel Xeon).", "PBE0-D3(BJ) relaxations and vibrations, in the DFT code (20 atoms): 175 s on 8 vCPUs (AMD EPYC).", "single points in four functionals, with PBE0's charges and bond orders, in the DFT code (20 atoms): 86 s on 8 vCPUs (AMD EPYC).", "PBE0-D3(BJ) relaxations and vibrations, in the DFT code, 2 runs (7 to 13 atoms): 20 to 67 s each on 4 vCPUs (AMD EPYC).", "single points in four functionals, with PBE0's charges and bond orders, in the DFT code, 2 runs (7 to 13 atoms): 19 to 63 s each on 4 vCPUs (AMD EPYC).", "CCSD(T) in a triple-zeta basis, and MP2 in a quadruple-zeta one, in the DFT code, 2 runs (13 to 20 atoms): 96 to 238 s each on 16 vCPUs (AMD EPYC).", "CCSD(T) in a triple-zeta basis, and MP2 in a quadruple-zeta one, in the DFT code (7 atoms): 9 s on 4 vCPUs (AMD EPYC).", "PBE0-D3(BJ) single points of the two unrelaxed fragments, in the DFT code (13 atoms): 7 s on 4 vCPUs (AMD EPYC)."]}